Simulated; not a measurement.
{"formula": "Sb2Se3", "space_group": "Pnma", "property": "a dopant's or impurity's charge states, levels and formation energy", "of": {"defect": "Ir on Sb's site", "site": ["Sb", "4c", 0.0304, 0.25, 0.171]}, "series": ["Guests on Sb's site in Sb2Se3 (Pnma)", "Ir on Sb's site in different crystals"], "results": {"r²SCAN+rVV10": {"method": {"name": "r²SCAN+rVV10 supercell at one k-point, searched from several starting structures in PBEsol, corrected for its size, and set against HSE06's band edges", "program": "VASP 6.6.1 for the supercells and the alignment of the band edges, and our DFT code for the host's permittivities, gap in HSE06 and competing phases, with our own scripts for the search, the relaxations and the size correction", "known_error": "As it's run here, against 33 measured levels of 4d and 5d metals on a site (21 in Si or Ge), this method was 0.18 eV off on average, or 14% of the gap (35% at worst), and mostly too high, where guessing mid-gap is 26% off. Any that it didn't find in the gap (5) count as at its edge. That passed our mark. The tests of the method as it's run here weren't blind: the calculation, and our rules for which values count, were refined after results on those cases had been seen, though nothing was fitted to them. Formation energies were checked only for 8 interstitial 3d metals in Si, and were 0.43 eV (16%) from measured ones on average, and mostly too low.", "formation_energies": "They are VASP's, and aren't shifted to our DFT code's, since no repeat in that code gave one. Only one of the host's elements is set by our DFT code's formation energy of the host. VASP's PAW files here are lighter, and on 247 binary compounds such files' formation energies differed from our DFT code's by 2% on average, but by up to 0.6 eV an ion in oxides."}, "values": {"stable_charges": null, "transition_levels": null, "formation_energy_with_fermi_level_at_valence_band_top_eV": null, "formation_energy_with_fermi_level_in_mid_gap_eV": null}}, "HSE06": {"method": {"name": "HSE06 supercell at one k-point, with the atoms relaxed from where r²SCAN+rVV10 left them after a search in PBEsol, and corrected for its size", "program": "Our DFT code, after the semilocal runs in VASP 6.6.1, with our own scripts for the search, the relaxations and the size correction", "known_error": "As it's run here, against 33 measured levels of 4d and 5d metals on a site (21 in Si or Ge), this method was 0.12 eV off on average, or 10% of the gap (32% at worst), and mostly too high, where guessing mid-gap is 26% off. Any that it didn't find in the gap (6) count as at its edge. That passed our mark. The tests of the method as it's run here weren't blind: the calculation, and our rules for which values count, were refined after results on those cases had been seen, though nothing was fitted to them."}, "values": {"stable_charges": null, "transition_levels": null}}, "DD-RSH-CAM": {"method": {"name": "DD-RSH-CAM supercell at one k-point, with the atoms relaxed from where r²SCAN+rVV10 left them after a search in PBEsol, and corrected for its size", "program": "Our DFT code, after the semilocal runs in VASP 6.6.1, with our own scripts for the search, the relaxations and the size correction", "known_error": "As it's run here, against 31 measured levels of 4d and 5d metals on a site (21 in Si or Ge), this method was 0.17 eV off on average, or 13% of the gap (32% at worst), and mostly too high, where guessing mid-gap is 25% off. Any that it didn't find in the gap (6) count as at its edge. That passed our mark. It gave no value for 2 more. The tests of the method as it's run here weren't blind: the calculation, and our rules for which values count, were refined after results on those cases had been seen, though nothing was fitted to them."}, "values": {"stable_charges": null, "transition_levels": null}}}, "explaining_quantities": {"about": "These are for the first supercell, and the charges that came out stable, except those whose energy is only an estimate. Each functional relaxes from the last one's structure, and stops once it's predicted to gain under 8 meV more (16 in r²SCAN, after its first step), so distances may be a few hundredths of an Å off its own minimum, or still the last one's. One k-point can split bonds that should be equal, by as much as 6% for a soft centre in a narrow gap, and so a splitting of that size doesn't show a real distortion. A guest's move off its site may be false too. Orbitals are Kohn–Sham ones at the supercell's one k-point, which misses the band edges, and count from that functional's own valence-band top with no correction for the cell's charge, so they aren't transition levels. The nearest atoms needn't all be bonded.", "host_band_edges_on_r²SCAN+rVV10's_structure_with_the_mean_potentials_aligned": {"r²SCAN+rVV10": {"valence_band_top_eV": 0.0, "conduction_band_bottom_eV": 1.09}, "HSE06": {"valence_band_top_eV": -0.21}}, "r²SCAN+rVV10": {"moments_and_shares": "within VASP's atomic spheres", "nearest_atoms_of_the_replaced_atom_Å": {"Se": [2.67, 2.68, 2.69, 3.2, 3.22, 3.25]}, "by_charge": {"+3": {"is_settled": false, "nearest_atoms_Å": {"Se": [2.43, 2.45, 2.48, 2.49, 2.55, 2.71]}, "guest_off_its_site_Å": 1.07, "largest_move_of_a_host_atom_Å": 1.42, "the_cell's_moment_μB": 1, "moment_on_the_guest_μB": 0.18, "highest_filled_orbital": {"eV": -0.07, "percent_on_the_guest": 14}, "lowest_empty_orbital": {"eV": 0.23, "percent_on_the_guest": 24}}, "0": {"is_settled": false, "nearest_atoms_Å": {"Se": [2.46, 2.51, 2.52, 2.55, 2.57, 2.63]}, "guest_off_its_site_Å": 0.19, "largest_move_of_a_host_atom_Å": 0.76, "the_cell's_moment_μB": 0, "highest_filled_orbital": {"eV": 0.04, "percent_on_the_guest": 24}, "lowest_empty_orbital": {"eV": 1.2, "percent_on_the_guest": 10}}, "-2": {"is_settled": false, "nearest_atoms_Å": {"Se": [2.45, 2.46, 2.48, 2.49], "Sb": [2.65, 4.01]}, "guest_off_its_site_Å": 1.52, "largest_move_of_a_host_atom_Å": 0.99, "the_cell's_moment_μB": 0, "highest_filled_orbital": {"eV": 0.21, "percent_on_the_guest": 31}, "lowest_empty_orbital": {"percent_on_the_guest": 20}}, "-4": {"is_settled": false, "nearest_atoms_Å": {"Se": [2.46, 2.46, 2.51, 2.52, 2.55, 2.58]}, "guest_off_its_site_Å": 0.19, "the_cell's_moment_μB": 0, "highest_filled_orbital": {"eV": 0.57, "percent_on_the_guest": 6}, "lowest_empty_orbital": {"percent_on_the_guest": 2}}}}, "HSE06": {"moments_and_shares": "Hirshfeld's and Voronoi's, in our DFT code", "nearest_atoms_of_the_replaced_atom_Å": {"Se": [2.64, 2.66, 2.67, 3.21, 3.25, 3.26]}, "by_charge": {"+4": {"is_settled": false, "nearest_atoms_Å": {"Se": [2.42, 2.45, 2.46, 2.47, 2.52, 2.7]}, "guest_off_its_site_Å": 1.1, "largest_move_of_a_host_atom_Å": 1.44, "the_cell's_moment_μB": 2, "moment_on_the_guest_μB": 0.28, "highest_filled_orbital": {"eV": -0.04, "percent_on_the_guest": 2}, "lowest_empty_orbital": {"eV": 0.28, "percent_on_the_guest": 12}}, "+3": {"is_settled": false, "nearest_atoms_Å": {"Se": [2.43, 2.44, 2.46, 2.48, 2.52, 2.71]}, "guest_off_its_site_Å": 1.08, "largest_move_of_a_host_atom_Å": 1.41, "the_cell's_moment_μB": 1, "highest_filled_orbital": {"eV": -0.07, "percent_on_the_guest": 2}, "lowest_empty_orbital": {"eV": 0.62, "percent_on_the_guest": 13}}, "+2": {"is_settled": false, "nearest_atoms_Å": {"Se": [2.44, 2.44, 2.46, 2.48, 2.52, 2.71]}, "largest_move_of_a_host_atom_Å": 1.87, "the_cell's_moment_μB": 0, "highest_filled_orbital": {"eV": -0.08, "percent_on_the_guest": 10}, "lowest_empty_orbital": {"eV": 1.71, "percent_on_the_guest": 2}}, "0": {"is_settled": false, "nearest_atoms_Å": {"Se": [2.44, 2.51, 2.51, 2.53, 2.55, 2.65]}, "largest_move_of_a_host_atom_Å": 0.77, "the_cell's_moment_μB": 0, "highest_filled_orbital": {"eV": 0.0, "percent_on_the_guest": 9}, "lowest_empty_orbital": {"eV": 1.65, "percent_on_the_guest": 5}}, "-2": {"is_settled": false, "nearest_atoms_Å": {"Se": [2.44, 2.44, 2.45, 2.46], "Sb": [2.63, 4.02]}, "guest_off_its_site_Å": 1.49, "largest_move_of_a_host_atom_Å": 1.03, "the_cell's_moment_μB": 0, "highest_filled_orbital": {"eV": 0.16, "percent_on_the_guest": 16}, "lowest_empty_orbital": {"eV": 1.71, "percent_on_the_guest": 12}}, "-4": {"is_settled": false, "nearest_atoms_Å": {"Se": [2.45, 2.45, 2.51, 2.51, 2.52, 2.57]}, "guest_off_its_site_Å": 0.19, "largest_move_of_a_host_atom_Å": 0.99, "the_cell's_moment_μB": 0, "highest_filled_orbital": {"eV": 0.51, "percent_on_the_guest": 2}, "lowest_empty_orbital": {"eV": 1.71, "percent_on_the_guest": 0}}}}, "DD-RSH-CAM": {"moments_and_shares": "Hirshfeld's and Voronoi's, in our DFT code", "nearest_atoms_of_the_replaced_atom_Å": {"Se": [2.66, 2.67, 2.68, 3.2, 3.25, 3.25]}, "by_charge": {"+4": {"is_settled": false, "nearest_atoms_Å": {"Se": [2.43, 2.44, 2.45, 2.46, 2.52, 2.75]}, "guest_off_its_site_Å": 1.08, "largest_move_of_a_host_atom_Å": 1.42, "the_cell's_moment_μB": 2, "moment_on_the_guest_μB": 0.19, "highest_filled_orbital": {"eV": -0.07, "percent_on_the_guest": 4}, "lowest_empty_orbital": {"eV": 0.23, "percent_on_the_guest": 6}}, "+2": {"is_settled": false, "nearest_atoms_Å": {"Se": [2.43, 2.44, 2.45, 2.47, 2.52, 2.73]}, "guest_off_its_site_Å": 1.14, "largest_move_of_a_host_atom_Å": 1.87, "the_cell's_moment_μB": 0, "highest_filled_orbital": {"eV": -0.11, "percent_on_the_guest": 7}, "lowest_empty_orbital": {"eV": 1.62, "percent_on_the_guest": 2}}, "0": {"is_settled": false, "nearest_atoms_Å": {"Se": [2.43, 2.5, 2.51, 2.53, 2.56, 2.66]}, "guest_off_its_site_Å": 0.19, "largest_move_of_a_host_atom_Å": 0.77, "the_cell's_moment_μB": 0, "highest_filled_orbital": {"eV": -0.04, "percent_on_the_guest": 6}, "lowest_empty_orbital": {"eV": 1.56, "percent_on_the_guest": 4}}, "-2": {"is_settled": false, "nearest_atoms_Å": {"Se": [2.44, 2.44, 2.46, 2.46], "Sb": [2.65, 4.02]}, "guest_off_its_site_Å": 1.52, "largest_move_of_a_host_atom_Å": 1.03, "the_cell's_moment_μB": 0, "highest_filled_orbital": {"eV": 0.13, "percent_on_the_guest": 14}, "lowest_empty_orbital": {"eV": 1.65, "percent_on_the_guest": 10}}, "-4": {"is_settled": false, "nearest_atoms_Å": {"Se": [2.44, 2.44, 2.5, 2.52, 2.52, 2.58]}, "guest_off_its_site_Å": 0.18, "largest_move_of_a_host_atom_Å": 0.99, "the_cell's_moment_μB": 0, "highest_filled_orbital": {"eV": 0.6, "percent_on_the_guest": 2}, "lowest_empty_orbital": {"eV": 1.65, "percent_on_the_guest": 0}}}}}, "structure": {"host": {"relaxed_in": "r²SCAN+rVV10", "relaxed_by": "our DFT code", "cell": {"a": 12.011, "b": 3.989, "c": 11.609}, "sites": [["Sb", "4c", 0.0304, 0.25, 0.171], ["Sb", "4c", 0.3552, 0.25, 0.9615], ["Se", "4c", 0.0531, 0.25, 0.6286], ["Se", "4c", 0.2104, 0.25, 0.3061], ["Se", "4c", 0.3721, 0.25, 0.5542]], "starting_structure": "a measured one from the Crystallography Open Database"}, "defect_in_r²SCAN+rVV10": {"supercell_vectors_Å": [[0.0, 0.0, -11.609], [0.0, -11.966, 0.0], [-12.011, 0.0, 0.0]], "the_16_nearest_atoms_from_the_guest_by_charge_Å": {"+3, not settled": [["Se", 0.6, -1.68, -1.65], ["Se", 0.72, 1.45, -1.84], ["Se", -0.37, -1.75, 1.72], ["Se", 2.41, 0.07, 0.63], ["Se", -0.36, 1.97, 1.57], ["Se", -2.65, 0.16, -0.55], ["Se", -0.81, 0.6, -3.46], ["Sb", 2.15, -1.93, 2.5], ["Sb", 2.13, 2.13, 2.45], ["Sb", -1.46, 0.18, 3.61], ["Sb", 0.29, -4.1, -0.71], ["Sb", 0.15, 4.11, -0.97], ["Se", 2.68, -3.82, 0.61], ["Se", 1.0, 0.21, 4.62], ["Sb", -3.75, -1.86, -2.35], ["Se", 2.69, 4.03, 0.6]], "0, not settled": [["Se", 2.04, 0.0, 1.38], ["Se", 0.99, 1.93, -1.26], ["Se", 1.0, -1.91, -1.3], ["Se", -0.96, -1.71, 1.63], ["Se", -0.96, 1.71, 1.67], ["Se", -1.75, 0.03, -1.96], ["Sb", 1.26, -1.93, 3.14], ["Sb", 1.25, 1.91, 3.17], ["Sb", -0.19, -3.93, 0.04], ["Sb", -0.2, 3.98, 0.06], ["Se", -4.08, 0.03, 0.26], ["Sb", -0.64, 1.95, -3.6], ["Sb", -0.66, -1.93, -3.68], ["Sb", 3.7, 0.0, -2.46], ["Se", 2.0, -4.1, 1.5], ["Se", 1.99, 4.1, 1.52]], "-2, not settled": [["Se", 0.06, -2.4, -0.48], ["Se", 0.14, 2.41, -0.48], ["Se", 1.16, 0.01, 2.19], ["Se", -2.07, 0.01, -1.39], ["Sb", 2.36, 0.0, -1.22], ["Sb", -1.55, -2.08, -3.06], ["Sb", -1.61, 2.14, -3.01], ["Se", 1.92, -1.99, -3.2], ["Se", 1.92, 2.03, -3.21], ["Sb", -1.29, 3.99, 1.01], ["Se", 3.83, -1.97, 0.49], ["Se", 3.83, 2.02, 0.49], ["Se", -2.17, -1.92, 3.27], ["Sb", -1.36, -4.04, 0.95], ["Se", -2.17, 1.93, 3.27], ["Sb", 0.28, -1.93, 4.03]], "-4, not settled": [["Se", 2.01, -0.07, 1.42], ["Se", -1.1, -1.67, 1.44], ["Se", 1.02, -1.89, -1.3], ["Se", 1.06, 1.86, -1.32], ["Se", -0.96, 1.75, 1.58], ["Se", -1.85, -0.01, -1.79], ["Sb", 1.26, 1.87, 3.07], ["Sb", -0.54, 1.6, -3.51], ["Sb", 0.75, -2.19, 3.25], ["Sb", -0.5, -1.57, -3.65], ["Sb", -0.23, -4.02, -0.1], ["Sb", -0.32, 4.04, -0.17], ["Se", -4.14, 0.08, 0.37], ["Sb", 3.66, 0.06, -2.47], ["Se", 1.94, -4.11, 1.47], ["Se", 2.02, 4.1, 1.5]]}}}, "notes": {"on all the methods": ["Charges from +4 to −4 were calculated, in a supercell of 60 atoms whose images lie 11.6 Å apart. There, at one mean-value k-point, away from Γ, VASP relaxed 105 defect structures with PBEsol, and then, with r²SCAN+rVV10, the best at each charge that the defect held. A relaxation stops, often at its first step in the second functional, once it is predicted to gain under 4 meV more in the first or 8 meV in the second (16 after its first step), and that gain is counted. One that runs out of steps may have up to 50 meV left. The size correction (after Kumagai and Oba) uses a static permittivity of 13 to 109 by axis. Each of two sites of Sb had its own search through the charges. The numbers here are for the site Sb1, on which the defect costs least in PBEsol at a charge of 0.", "The levels on the other site are only for information, and are from r²SCAN+rVV10's energies, counted from HSE06's valence-band top. On Sb2 the levels aren't settled, since at a charge of +2 a rearrangement reached the far half of the cell. Started from the same rearrangement, the perfect supercell gains nothing that matters in PBEsol, so the rearrangement is the defect's own, and reaches too far for this cell. So a lower state on another site may have been missed.", "An electron that might trap itself beside it wasn't sought.", "Only the nearest neighbours are listed, so longer bonds may be left out.", "An element's sites are numbered in the order in which the structure lists them.", "Every value leaves out spin–orbit coupling, which in r²SCAN+rVV10 narrows the host's gap by 0.09 eV (8%). It is strong in the 5d shell of Ir, so any level or spin that involves that shell is less sure.", "The host was relaxed with its symmetry kept. On a coarser k-mesh that both codes took, VASP's gap with the supercell's PAW files differs from our DFT code's in HSE06 by −0.030 eV (−2.1%), and in DD-RSH-CAM by −0.054 eV (−4.0%). The conduction-band bottom is set by our DFT code's gap, so depths below it from VASP's cells would change by as much against VASP's own.", "DD-RSH-CAM's share of exact exchange comes from the electronic permittivity in r²SCAN, and wasn't made self-consistent. Fitted to the screening in the random-phase approximation on r²SCAN's bands, its inverse range is 1.19 Å⁻¹.", "The search can miss a lower structure. In the quickest 59 settled defects of a random sample, twelve further random starting structures at each charge that they held lowered the least energy at some Fermi level by over 0.1 eV in 8, in r²SCAN's first supercell, and by up to 1.3 eV (26% of that gap). This record's search had no such random structures.", "These energies are the first supercell's alone, at one k-point. ", "To scale any error here, 0.1 eV is 7.1% of this crystal's gap in HSE06. The tests and other runs of ours that the methods' notes cite mostly used earlier builds of the programs."], "on r²SCAN+rVV10": ["The band edges are HSE06's, by our DFT code, 1.4 eV apart, with the top placed by VASP. Aligned by the mean electrostatic potential, HSE06's valence-band top lies 0.21 eV below r²SCAN+rVV10's, and its conduction-band bottom 0.12 eV above r²SCAN+rVV10's, whose gap is 1.09 eV with the supercell's settings. Unless it is said below, a deep level stays put while those edges move, so its depth changes by that edge's shift.", "The defect's levels aren't settled, since at a charge of +4 a rearrangement reached the far half of the cell. Started from the same rearrangement, the perfect supercell gains nothing that matters in PBEsol, so the rearrangement is the defect's own, and reaches too far for this cell.", "The study goes on without counting those runs of the defect, so none of the numbers below is settled. It takes more than one electron at once (negative U), and there the charge +2 lies 0.08 eV higher and +1 lies 0.13 eV higher. (0/−2) lies 0.98 eV above the valence-band top and 0.43 eV below the conduction-band bottom. It takes more than one electron at once (negative U), and there the charge −3 lies 0.18 eV higher.", "At a charge of 0, it has 6 Se at 2.46 to 2.63 Å, where Sb had 6 Se at 2.67 to 3.23 Å, and 3 Se atoms have moved 0.7 to 0.8 Å towards the defect's site. At a charge of −2, it has 4 Se at 2.45 to 2.49 Å and 1 Sb at 2.65 Å, where Sb had 6 Se at 2.67 to 3.23 Å (of which 2 Se are now 4.37 Å away), and lies 1.5 Å off the site, and one Se atom has moved 1.0 Å towards the defect's site. At a charge of +3, with one unpaired electron and 62% of the atoms' spin on one Se and one Ir, it has 6 Se at 2.43 to 2.71 Å, where Sb had 6 Se at 2.67 to 3.23 Å (of which 1 Se is now 3.61 Å away), and lies 1.1 Å off the site, and 2 Se atoms have moved 1.4 Å off their sites, and two Se have formed a bond of 2.39 Å. At a charge of −4, it has 6 Se at 2.46 to 2.58 Å, where Sb had 6 Se at 2.67 to 3.23 Å, and 3 Se atoms have moved 0.8 to 1.0 Å towards the defect's site.", "Formation energy, not settled: 1.43 eV with the Fermi level in mid-gap (0.82 eV at the valence-band top and 0.25 eV at the conduction-band bottom), under the conditions of growth that favour the defect most, with chemical potentials, counted from the elements at 0 K, of −1.02 eV for Ir and −0.47 eV for Sb, in equilibrium with solid IrSbSe₄ from Alexandria and solid IrSbSe from the Materials Project.", "At a charge of −1 the defect can capture an electron from the conduction-band bottom, which frees 0.90 eV. Its luminescence isn't settled, since its levels aren't, so these numbers are only for information. The atoms then move, by 3.9 amu^½ Å in mass-weighted distance, and give 0.30 eV to phonons, so the emission peaks at 0.60 eV. Of that relaxation, 0.12 eV is the correction for the cell's size, mostly for the ions' polarisation beyond it. The motion and its forces are only those within the cell. By the forces that set off that motion, the phonons' mean energy is 16 meV, and so the Huang–Rhys factor is 18. That makes the band 0.16 eV wide at half its height in the cold, and 0.30 eV at 300 K. The two states' parabolas cross 0.30 eV up, which is the classical barrier to capture without light. Any error in HSE06's gap passes into these energies. This capture is at the level (−1/−2), 0.51 eV above the valence-band top and 0.90 eV below the conduction-band bottom. That isn't among the levels above, since the state at a charge of −1 misses being stable by 0.46 eV where it comes nearest. In that state, with one unpaired electron and 45% of the atoms' spin on one Ir, it has 4 Se at 2.39 to 2.47 Å and 1 Sb at 2.78 Å, where Sb had 6 Se at 2.67 to 3.23 Å (of which 2 Se are now 4.38 to 4.44 Å away), and lies 1.5 Å off the site, and one Se atom has moved 1.0 Å towards the defect's site.", "At a charge of +4 at least one starting structure didn't settle, or moved atoms too far out for this cell, and is left out. Where Ir has a partly filled d or f shell, its levels are less sure, since r²SCAN misplaces such a shell. That near the valence-band top, and at so high a charge, (+3/0) may not lie in the gap at all, given the error of the correction for the cell's size. That near the conduction-band bottom, and at so high a charge, (−2/−4) may not lie in the gap at all, given the error of the correction for the cell's size.", "These further numbers aren't settled. A state at a charge of +4 isn't counted, since a rearrangement reached the far half of the cell. If it is counted, then by r²SCAN+rVV10's own states, at +4, +3, +2, +1, 0, −1, −2, −3 and −4, (+4/0) lies 0.31 eV above the valence-band top.", "The chemical potentials rest on energies at 0 K in r²SCAN+rVV10, by our DFT code, of the elements, the host and any competing phases, each relaxed within its symmetry and searched for lower magnetic states in small cells. Those phases were picked from lists of known and predicted crystals by earlier calculations and learned potentials' estimates, so one may have been missed. Unmeasured cells that seem to be only the host with a little of the guest weren't counted.", "The potentials depend on a compound of which our lists have no measured structure. If it isn't really so stable, the defect would usually cost less."], "on HSE06": ["The defect's levels aren't settled, since at a charge of +4 a rearrangement reached the far half of the cell. Started from the same rearrangement, the perfect supercell gains nothing that matters in PBEsol, so the rearrangement is the defect's own, and reaches too far for this cell. The study goes on without counting those runs of the defect, so none of the numbers below is settled.", "Our DFT code then relaxed the perfect cell and eleven of the defect's structures in HSE06, on the same lattice but without dispersion forces. The perfect cell's atoms moved by up to 0.03 Å, which gained 0.14 eV, and the defect's structures were given the same moves beforehand. The valence-band top and the gap of 1.44 eV are HSE06's by our DFT code for the crystal's own cell, whose atoms were relaxed likewise, but on a k-mesh and with its symmetry kept. That widened the gap by 0.03 eV.", "At each structure's end our DFT code searched for a lower electronic state, with the net spin free. The atoms were held in that search, so it can miss a state that is lower only once they have moved. For the states that count it found none more than 0.03 eV lower.", "It takes more than one electron at once (negative U), and there the charge +1 lies 0.18 eV higher. (0/−2) lies 1.03 eV above the valence-band top and 0.41 eV below the conduction-band bottom. It takes more than one electron at once, but there the charge −3 lies 0.08 eV higher, so near that a negative U isn't shown.", "At a charge of 0, it has 6 Se at 2.44 to 2.65 Å, where Sb had 3 Se at 2.64 to 2.67 Å, and 3 Se atoms have moved 0.7 to 0.8 Å towards the defect's site. At a charge of +2, it has 6 Se at 2.44 to 2.71 Å, where Sb had 3 Se at 2.64 to 2.67 Å, and lies 1.2 Å off the site, and 2 Se atoms have moved 1.4 to 1.9 Å off their sites, and two Se have formed a bond of 2.36 Å. At a charge of −2, it has 4 Se at 2.45 Å and 1 Sb at 2.63 Å, where Sb had 3 Se at 2.64 to 2.67 Å, and lies 1.5 Å off the site, and one Se atom has moved 1.0 Å towards the defect's site. At a charge of +3, with one unpaired electron and 47% of the atoms' spin on one Se, it has 6 Se at 2.43 to 2.71 Å, where Sb had 3 Se at 2.64 to 2.67 Å, and lies 1.1 Å off the site, and 2 Se atoms have moved 1.4 Å off their sites, and two Se have formed a bond of 2.36 Å. At a charge of +4, with two unpaired electrons and 41% of the atoms' spin on one Se and one Ir, it has 6 Se at 2.42 to 2.70 Å, where Sb had 3 Se at 2.64 to 2.67 Å, and lies 1.1 Å off the site, and 2 Se atoms have moved 1.4 Å off their sites, and two Se have formed a bond of 2.35 Å.", "The defect's own relaxation in HSE06 gained 0.07 eV at +4, 0.07 eV at +3, 0.07 eV at +2, 0.04 eV at +1, 0.04 eV at 0, 0.07 eV at −1, 0.05 eV at −2, 0.08 eV at −3 and 0.12 eV at −4. At a charge of +4 a carrier has a wide orbital, which in so small a cell gains up to 0.08 eV too much by exchange with itself, so it may be bound that much less.", "At a charge of +2 the defect can capture an electron from the conduction-band bottom, which frees 0.96 eV. Its luminescence isn't settled, since its levels aren't, so these numbers are only for information. Of that relaxation, 0.04 eV is the correction for the cell's size, mostly for the ions' polarisation beyond it. The motion and its forces are only those within the cell. An atom moves by 1.5 Å or more, even to the nearest copy of the final structure. By the forces that set off that motion, the phonons' mean energy is 4 meV, and so the Huang–Rhys factor is 332. The two states' parabolas cross 0.01 eV up, which is the classical barrier to capture without light. Any error in HSE06's gap passes into these energies. This capture is at the level (+2/+1), 0.48 eV above the valence-band top and 0.96 eV below the conduction-band bottom. That isn't among the levels above, since the state at a charge of +1 misses being stable by 0.18 eV where it comes nearest. In that state, with one unpaired electron and 36% of the atoms' spin on one Ir and two Se, it has 6 Se at 2.45 to 2.62 Å, where Sb had 3 Se at 2.64 to 2.67 Å, and 3 Se atoms have moved 0.7 to 0.8 Å towards the defect's site.", "At a charge of +4 at least one starting structure didn't settle, or moved atoms too far out for this cell, and is left out. Where Ir has a partly filled d or f shell, its levels are less sure, since its starting structures and spins come from semilocal functionals, and a hybrid too can misplace such a shell. That near the valence-band top, and at so high a charge, (+4/+3) and (+3/+2) may not lie in the gap at all, given the error of the correction for the cell's size. That near the conduction-band bottom, and at so high a charge, (−2/−4) may not lie in the gap at all, given the error of the correction for the cell's size.", "These further numbers aren't settled. Another state at a charge of +4 isn't counted, since a rearrangement reached the far half of the cell before the hybrid's own relaxation. Another state at a charge of +4 isn't counted, since a carrier is held only weakly or loosely, and a distortion that wasn't calculated might trap it. If they are counted, then by HSE06's own states, at +4, +3, +2, +1, 0, −1, −2, −3 and −4, (+4/0) lies 0.39 eV above the valence-band top, and the uncounted state at a charge of +4 misses being stable by 0.43 eV. The energy of so spread a hole depends on the cell. At its one k-point, the perfect crystal's highest filled level lies 0.12 eV below the valence-band top, and the hole gains up to 0.08 eV by exchange with itself."], "on DD-RSH-CAM": ["The defect's levels aren't settled, since at a charge of +4 a rearrangement reached the far half of the cell. Started from the same rearrangement, the perfect supercell gains nothing that matters in PBEsol, so the rearrangement is the defect's own, and reaches too far for this cell. The study goes on without counting those runs of the defect, so none of the numbers below is settled.", "Our DFT code then relaxed the perfect cell and eleven of the defect's structures in DD-RSH-CAM, on the same lattice but without dispersion forces. The perfect cell's atoms moved by up to 0.03 Å, which gained 0.07 eV, and the defect's structures were given the same moves beforehand. The valence-band top and the gap of 1.37 eV are DD-RSH-CAM's by our DFT code for the crystal's own cell, whose atoms were relaxed likewise, but on a k-mesh and with its symmetry kept. That widened the gap by 0.02 eV. DD-RSH-CAM's share of exact exchange falls from 100% at short range to 7% at long range, which is the inverse of the crystal's electronic permittivity, and is half way between at 0.4 Å.", "At each structure's end our DFT code searched for a lower electronic state, with the net spin free. The atoms were held in that search, so it can miss a state that is lower only once they have moved. For the states that count it found none more than 0.03 eV lower.", "As the Fermi level rises through the gap, the defect's charge goes from +4 to +2, then 0, then −2, then −4. (+4/+2) lies 0.15 eV above the valence-band top and 1.22 eV below the conduction-band bottom. It takes more than one electron at once, but there the charge +3 lies 0.00 eV higher, so near that a negative U isn't shown. (+2/0) lies 0.28 eV above the valence-band top and 1.09 eV below the conduction-band bottom. It takes more than one electron at once (negative U), and there the charge +1 lies 0.16 eV higher. (0/−2) lies 0.98 eV above the valence-band top and 0.39 eV below the conduction-band bottom. It takes more than one electron at once, but there the charge −3 lies 0.08 eV higher, so near that a negative U isn't shown.", "At a charge of 0, it has 6 Se at 2.43 to 2.66 Å, where Sb had 5 Se at 2.65 to 3.23 Å, and 3 Se atoms have moved 0.7 to 0.8 Å towards the defect's site. At a charge of +2, it has 6 Se at 2.43 to 2.73 Å, where Sb had 5 Se at 2.65 to 3.23 Å, and lies 1.1 Å off the site, and 2 Se atoms have moved 1.4 to 1.9 Å off their sites, and two Se have formed a bond of 2.36 Å. At a charge of −2, it has 4 Se at 2.44 to 2.46 Å and 1 Sb at 2.65 Å, where Sb had 5 Se at 2.65 to 3.23 Å (of which 2 Se are now 4.40 Å away), and lies 1.5 Å off the site, and one Se atom has moved 1.0 Å towards the defect's site. At a charge of +4, with two unpaired electrons, it has 6 Se at 2.43 to 2.75 Å, where Sb had 5 Se at 2.65 to 3.23 Å, and lies 1.1 Å off the site, and 2 Se atoms have moved 1.4 Å off their sites, and two Se have formed a bond of 2.35 Å. At a charge of −4, it has 6 Se at 2.44 to 2.58 Å, where Sb had 5 Se at 2.65 to 3.23 Å, and 3 Se atoms have moved 0.9 to 1.0 Å towards the defect's site.", "The defect's own relaxation in DD-RSH-CAM gained 0.04 eV at +4, 0.05 eV at +3, 0.04 eV at +2, 0.03 eV at +1, 0.03 eV at 0, 0.08 eV at −1, 0.04 eV at −2, 0.05 eV at −3 and 0.06 eV at −4. At a charge of +4 a carrier has a wide orbital, which in so small a cell gains up to 0.11 eV too much by exchange with itself, so it may be bound that much less.", "At a charge of +2 the defect can capture an electron from the conduction-band bottom, which frees 0.93 eV. Its luminescence isn't settled, since its levels aren't, so these numbers are only for information. Of that relaxation, 0.05 eV is the correction for the cell's size, mostly for the ions' polarisation beyond it. The motion and its forces are only those within the cell. An atom moves by 1.5 Å or more, even to the nearest copy of the final structure. By the forces that set off that motion, the phonons' mean energy is 3 meV, and so the Huang–Rhys factor is 341. The two states' parabolas cross 0.01 eV up, which is the classical barrier to capture without light. Any error in DD-RSH-CAM's gap passes into these energies. This capture is at the level (+2/+1), 0.44 eV above the valence-band top and 0.93 eV below the conduction-band bottom. That isn't among the levels above, since the state at a charge of +1 misses being stable by 0.16 eV where it comes nearest. In that state, with one unpaired electron and 37% of the atoms' spin on one Ir, three Se and one Sb, it has 6 Se at 2.44 to 2.63 Å, where Sb had 5 Se at 2.65 to 3.23 Å, and 3 Se atoms have moved 0.8 Å towards the defect's site.", "At a charge of +4 at least one starting structure didn't settle, or moved atoms too far out for this cell, and is left out. Where Ir has a partly filled d or f shell, its levels are less sure, since its starting structures and spins come from semilocal functionals, and a hybrid too can misplace such a shell. That near the valence-band top, and at so high a charge, (+4/+2) and (+2/0) may not lie in the gap at all, given the error of the correction for the cell's size. That near the conduction-band bottom, and at so high a charge, (−2/−4) may not lie in the gap at all, given the error of the correction for the cell's size.", "These further numbers aren't settled. Another state at a charge of +4 isn't counted, since a rearrangement reached the far half of the cell before the hybrid's own relaxation. Another state at a charge of +4 isn't counted, since a carrier is held only weakly or loosely, and a distortion that wasn't calculated might trap it. If they are counted, then by DD-RSH-CAM's own states, at +4, +3, +2, +1, 0, −1, −2, −3 and −4, (+4/0) lies 0.34 eV above the valence-band top, and the uncounted state at a charge of +4 misses being stable by 0.42 eV. The energy of so spread a hole depends on the cell. At its one k-point, the perfect crystal's highest filled level lies 0.12 eV below the valence-band top, and the hole gains up to 0.11 eV by exchange with itself."]}, "run_times": ["HSE06 single point, with a search for lower states, in our DFT code, 2 runs (60 atoms): 440 to 1,031 s each on 8 vCPUs (AMD EPYC, Intel Xeon).", "HSE06 relaxation, with a search for lower states, in our DFT code, 12 runs (60 atoms): 467 to 5,569 s each on 8 vCPUs (AMD EPYC, Intel Xeon).", "HSE06 band edges of the host in our DFT code, 2 runs (20 atoms): 35 to 47 s each on 16 vCPUs (AMD EPYC).", "HSE06 relaxation of the host's own cell in our DFT code (20 atoms): 90 s on 8 vCPUs (AMD EPYC).", "DD-RSH-CAM single point, with a search for lower states, in our DFT code, 2 runs (60 atoms): 1,238 to 1,295 s each on 8 vCPUs (Intel Xeon).", "DD-RSH-CAM relaxation, with a search for lower states, in our DFT code, 12 runs (60 atoms): 514 to 2,568 s each on 8 vCPUs (AMD EPYC, Intel Xeon).", "DD-RSH-CAM band edges of the host in our DFT code, 2 runs (20 atoms): 53 to 59 s each on 16 vCPUs (AMD EPYC).", "DD-RSH-CAM relaxation of the host's own cell in our DFT code (20 atoms): 147 s on 8 vCPUs (AMD EPYC)."]}